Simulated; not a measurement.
{"formula": "Bi2ZnVO6", "space_group": "Cm", "property": "relaxed structure and formation energy", "method": {"name": "r²SCAN+U (U = 1 eV on V)", "program": "dft", "known_error": "On oxides and halides with a U in our tests, it missed measured formation enthalpies by 0.03 eV per atom and volumes by 1% on average. Its competing phases and elements may have used any of our builds. Put on one zero, their energies agreed within 0.13 meV per atom in nine of ten, but about one magnetic run in fifty ended in another state."}, "notes": ["A learned potential took the relaxation's first steps, and DFT finished it. No distortion of lower symmetry was looked for, except any that an order of spins or orbitals brings, so the crystal may be unstable against one.", "The values with spin–orbit coupling rest on a further run, with no atom moved and the spins started along c. All the others leave it out. In our tests on four compounds of Pb, formation energies lay 0.12 eV per atom below measured enthalpies on average without the coupling, and 0.03 below with it.", "The hull is built from a list of measured and predicted phases of these elements, in the same method. Most of those were relaxed by a learned potential and then loosely by DFT, which in a few left the potential's cell as it was.", "The energies of the metals with a U, and of O₂, F₂ and Cl₂, each have a shift that is fitted to measured formation enthalpies.", "A label such as O1 counts that element's sites, in the structure's order.", "The formation energy is relative to rhombohedral Bi, hcp Zn, V's fitted energy and O₂'s fitted energy.", "Our list of phases has no other structure of this formula, so none was compared.", "Its gap is called direct or indirect in the zone of the magnetic cell, which is twice as large as the crystal's primitive cell and folds its bands.", "In our tests on six oxides and oxyhalides of Ti or V with one d electron, the gap in r²SCAN with a U was 0.1 to 0.7 eV too narrow in three, but about 0.8 too wide in the three whose measured gaps are only 0.1 to 0.2 eV.", "With spin–orbit coupling a gap in r²SCAN+U is usually too narrow, so it needn't be nearer the real one than the gap without.", "r²SCAN+U can choose the wrong magnetic order, or give one to a crystal that really has none.", "A U can give moments to a compound with one d electron that really has none, as it does the metal SrVO₃, and VO₂, whose ions really pair."], "caution": "Some of these results are doubtful; see the notes after them.", "values": {"formation_energy_eV_per_atom": -1.787, "energy_above_hull_meV_per_atom": 28, "band_gap_eV": 1.44, "gap_is_direct": false, "least_direct_gap_eV": 1.62, "density_g_per_cm3": 7.74, "volume_Å3_per_atom": 13.51, "magnetic_order": "antiferromagnetic", "kind_of_order_is_decided_in_this_method": true, "net_moment_μB_per_formula_unit": 0.0, "formation_energy_with_spin_orbit_eV_per_atom": -1.697, "band_gap_with_spin_orbit_eV": 1.17, "dimensions_of_bonding": 3, "is_polar": true, "nearest_neighbours_Å": {"V–O": 1.68, "Zn–O": 1.89, "Bi–O": 2.2}, "neighbours": {"Bi": "7 O (5 at 2.20 to 2.42 and 2 at 2.89 to 2.93 Å) [1 more O at 3.23 Å]", "Zn": "5 O at 1.89 to 2.10 Å [ZnO₅ square pyramid]", "V": "5 O (1 at 1.68 and 4 at 1.90 to 2.01 Å) [VO₅ square pyramid]", "O1, O3 and O5": "1 V at 1.90 to 2.01 Å, 1 Zn at 2.06 to 2.10 Å and 2 Bi at 2.20 to 2.42 Å", "O2": "1 V at 1.68 Å and 4 Bi (2 at 2.89 and 2 at 2.93 Å)", "O4": "1 Zn at 1.89 Å and 2 Bi at 2.35 Å"}, "shortest_distances_of_other_pairs_Å": {"Bi–V": 3.2, "Bi–Zn": 3.38, "Bi–Bi": 3.53, "Zn–V": 3.71}, "lowest_mixture_of_other_formulas": [{"formula": "Bi6V3O16", "space_group": "Pnma", "share_of_atoms": 0.761, "formation_energy_eV_per_atom": -1.861, "structure_is_from": "the Materials Project"}, {"formula": "ZnO", "space_group": "P6_3mc", "share_of_atoms": 0.191, "formation_energy_eV_per_atom": -1.71, "structure_is_from": "the Materials Project"}, {"formula": "ZnV2O4", "space_group": "I4_1/a", "share_of_atoms": 0.03, "formation_energy_eV_per_atom": -2.34, "structure_is_from": "the Materials Project"}, {"formula": "Bi", "share_of_atoms": 0.017}], "energy_above_that_mixture_meV_per_atom": 28}, "structure": {"cell": {"a": 7.605, "b": 7.467, "c": 6.011, "beta": 127.64}, "sites": [["Bi", "4b", 0, 0.2367, 0], ["Zn", "2a", 0.0541, 0, 0.5527], ["V", "2a", 0.5629, 0, 0.5966], ["O", "2a", 0.3922, 0, 0.7305], ["O", "2a", 0.3851, 0, 0.2432], ["O", "2a", 0.8702, 0, 0.7045], ["O", "2a", 0.8988, 0, 0.1598], ["O", "4b", 0.1351, 0.2531, 0.7267]], "relaxed_in": "r²SCAN+U (U = 1 eV on V)", "before_relaxation": {"source": "a calculated one from the Alexandria database", "space_group": "Cm", "cell": {"a": 7.722, "b": 7.517, "c": 6.114, "beta": 126.22}, "sites": [["Bi", "4b", 0, 0.2373, 0], ["Zn", "2a", 0.0634, 0, 0.558], ["V", "2a", 0.571, 0, 0.6011], ["O", "2a", 0.3987, 0, 0.7355], ["O", "2a", 0.4011, 0, 0.2514], ["O", "2a", 0.8756, 0, 0.7098], ["O", "2a", 0.9112, 0, 0.1723], ["O", "4b", 0.1426, 0.2525, 0.7355]]}}, "notes_on_the_results": {"notes": ["Through its 7 O, Bi shares a face with 1 Bi, edges with 3 Bi, 2 Zn and 2 V, and corners with 2 Bi, 1 Zn and 2 V. Through its 5 O, Zn shares edges with 4 Bi, and corners with 2 Bi and 4 V. Through its 5 O, V shares edges with 4 Bi, and corners with 4 Bi and 4 Zn.", "Occupations of the d shells' natural orbitals, out of 1 for each spin, with U = 1 eV on V: V, majority 0.98, 0.34, 0.28, 0.27, 0.26 and minority 0.29, 0.26, 0.22 × 2, 0.09.", "The electrons with a U may settle in several states, and this is the lowest that a search found in this cell."]}, "run_times": {"relaxation_and_ground_state": ["The learned potential PET-OMat, first guess at the structure, which DFT may not use (10 atoms): 10 s on 4 vCPUs (AMD EPYC).", "r²SCAN+U single point, 13 runs: from 7 s (10 atoms, 60 k-points, light settings) to 21 s (20 atoms, 30 k-points, spin-polarised, light settings) on 4 vCPUs (AMD EPYC), summing to 3.2 min.", "r²SCAN+U single point, 6 runs (spin-polarised): from 11 s (20 atoms, 40 k-points, light settings) to 24 s (20 atoms, 144 k-points) on 16 vCPUs (AMD EPYC), summing to 90 s.", "r²SCAN+U search for the lowest filling of the orbitals, 2 runs (spin-polarised, light settings): 8 s (10 atoms, 16 k-points) and 19 s (20 atoms, 8 k-points) on 4 vCPUs (AMD EPYC).", "r²SCAN+U relaxation (10 atoms, 60 k-points, spin-polarised, 8 steps): 17 s on 16 vCPUs (AMD EPYC).", "r²SCAN+U single point with band energies, 3 runs (20 atoms, spin-polarised): from 14 s (24 k-points, bands at 13 k-points) to 30 s (144 k-points, bands at 85 k-points) on 16 vCPUs (AMD EPYC), summing to 72 s.", "r²SCAN+U+SOC single point with band energies, 2 runs (20 atoms, 24 k-points): 23 s (bands at 13 k-points) and 31 s (with a search for the band edges over many further k-points) on 16 vCPUs (AMD EPYC).", "Together these used 77 vCPU-minutes."]}}